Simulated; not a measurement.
{"formula": "RbZnSbTe3", "space_group": "Cmcm", "property": "plasma frequency and Fermi velocity", "method": {"name": "r²SCAN+rVV10", "program": "The DFT code and BoltzTraP2 26.3.1", "known_error": "In our tests on 28 metals, its plasma frequencies missed the measured ones by 13% in the median and were mostly too high, most of all in the magnets Fe and FeSn, at 1.7 and 2.6 times the measured."}, "notes": ["BoltzTraP2 interpolated the bands from 1712 irreducible k-points. The sums over the Fermi surface are at 300 K, without spin–orbit coupling. The plasma frequency is Drude's, unscreened. All electrons are taken to have one mean free path λ, which isn't calculated. Correlations that make electrons heavier are left out."], "caution": "Some of these results are doubtful; see the notes after them.", "structure": {"cell": {"a": 4.389, "b": 15.747, "c": 11.586}, "sites": [["Rb", "4c", 0, 0.2571, 0.25], ["Zn", "4c", 0, 0.5473, 0.25], ["Sb", "4a", 0, 0, 0], ["Te", "4c", 0, 0.9444, 0.25], ["Te", "8f", 0, 0.3688, 0.5524]], "relaxed_in": "r²SCAN+rVV10", "starting_structure": "a calculated one, made by putting other elements into a structure from the Materials Project or the Crystallography Open Database and relaxing it with the learned potential PET-OMat"}, "values": {"plasma_frequency_eV": 0.66, "rms_fermi_velocity_1e5_m_per_s": 4.4, "resistivity_times_mean_free_path_1e-16_ohm_m2": 556, "lowest_plasma_frequency_eV": 0.21, "highest_plasma_frequency_eV": 1.06, "resistivity_times_mean_free_path_along_best_axis_1e-16_ohm_m2": 227, "resistivity_times_mean_free_path_along_worst_axis_1e-16_ohm_m2": null}, "ground_state": {"method": "r²SCAN+rVV10", "program": "dft", "energy_above_hull_meV_per_atom": 0, "magnetic_order": "none"}, "notes_on_the_results": {"notes": ["The plasma frequency is 1.06 eV along c, 0.34 along a and 0.21 along b, with a root mean square of 0.66. On their own k-mesh, these sums have 0.028 states per eV and atom at the Fermi level.", "The resistivity times λ is 227 × 10⁻¹⁶ Ω m² along c, 1400 along a and 3800 along b, with a harmonic mean of 556. A product of over 999 isn't given as a value, since it is only rough, and the k-mesh's noise can make it far too low.", "In this method it has few carriers, whose number rests on a slight overlap of the bands, so these figures are only rough.", "The remaining notes are on the crystal's structure and ground state.", "The ground state's bands, in r²SCAN+rVV10, touch or overlap only slightly, and that functional can close a real gap."]}, "run_times": {"this_property": ["r²SCAN+rVV10 single point with band energies, 9 runs (12 atoms, 120 k-points): from 16 s (bands at 264 k-points) to 2.4 min (bands at 1,712 k-points) on 16 vCPUs, summing to 7.1 min.", "BoltzTraP2, band interpolation and Boltzmann transport, 5 runs (12 atoms, 3 bands): from 2 s (48 irreducible k-points) to 12 s (1,712 irreducible k-points) on 4 vCPUs, summing to 22 s.", "Together these used 1.9 vCPU-hours."]}}